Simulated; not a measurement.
{"film": "amorphous In–Ga oxide (In:Ga = 1:2)", "defect": "one added H", "method": "Plane-wave PAW DFT in VASP 6.6.1, with the potentials In_d, Ga_d_GW, Zn, O and H, at 450 eV, in a periodic amorphous cell of about 72 metal atoms, made self-consistent at the one k-point (¼, ¼, ¼). Each run begins with a rough one in PBEsol, which in a charged cell gives a BRMIX warning, as it starts from neutral atoms. Every run is a single point at a structure that r²SCAN relaxed in our DFT code, in a cell that a learned potential had quenched. A defect's structure is a minimum from a search about one site. It needn't be the lowest there, nor its charge the stable one. The cell has one defect for about 100 O, and a uniform background cancels any charge. Its O are matched to the perfect film's by the least movement, which also names any vacant site, and a distance from the defect is from the nearest of that site and its H. r²SCAN and LAK are meta-GGAs, and HSE06 is a screened hybrid. A shift is a core electron's binding energy, as XPS sees it, less its element's mean in the perfect cell. An initial-state shift has no hole, and is that of the depth of r²SCAN's 1s level, for the metals too. A shift with the hole comes from the cost in total energy of taking an electron from one atom's O 1s, In 3d, Ga 2p or Zn 2p shell and out of the cell, while the valence electrons relax, without spin, and the atoms and the other core electrons are held. That cost less the 1s level's depth is set against its mean over eight O, or two atoms of that metal, drawn at random from the perfect cell, and the difference is added to the initial-state shift. A defect's cell is aligned with the perfect one on the levels of the half of the atoms that lie furthest from the defect. The atoms described are any hydroxyl's O, the nearest metal to any H on metal and, where electrons are trapped, the nearby metal or pair of metals whose spheres gain most s electrons in r²SCAN. Beside an H, those must also match the metals that hold the electrons in our DFT code. If that leaves no O or no metal, the most changed one is added, which is that within 4 Å whose 1s level the defect moves most, up or down. In, Ga and Zn count as bonded to O within 2.65, 2.35 and 2.5 Å, and to H within 2.45, 2.2 and 2.25, and H to O within 1.3.", "film's_making": "The film is modelled by 8 cubic, periodic and stoichiometric cells of 180 atoms, with no surface and no hydrogen of their own. A learned potential cooled each from a melt, at 10 K/ps from 1,900 to 700 K, at no pressure. r²SCAN relaxed the cells to zero pressure, though a cube keeps a shear stress of about 1 GPa, and aged them: it put a vacancy (neutral, and +2) or a proton at each O, or a hydride beside each metal atom, relaxed, undid that and relaxed again, and kept any form that was over 0.04 eV lower with no O–O or metal–metal bond. A wider search can still find lower ones. A sputtered or ALD film isn't made so, and its structure may differ.", "known_errors": "An initial-state shift can have the wrong sign beside a defect: in our first 450 or so defects, r²SCAN's hole added 0.4 to 1.0 eV at a hydroxyl, and took 0.3 to 1.0 eV from a metal with trapped electrons, 0.2 ± 0.1 from a hydride's metal and 0.1 ± 0.2 from an O beside a vacancy. Beside a charged defect that was alone, with no free carriers, the shifts would be roughly 0.2 eV higher for each positive charge and lower for each negative one, which can be 100% of them, and that isn't added. The few drawn atoms leave the zero of the shifts with a hole unsure by about 0.04 eV, or 8% of a shift of 0.5 eV. In five defects' cells, a cutoff of 600 eV or four k-points moved r²SCAN's shifts by at most 0.01 eV, or 2% of their mean size. Between gases, such shifts were within about 5% of those of PySCF with all electrons, though each metal had only two or three gases. No larger cell was tried, and no second code has repeated a film.", "lab_check": "Against hydroxyls' measured O 1s shifts in eight crystalline hydroxides and oxyhydroxides, r²SCAN's were 14% (0.16 eV) off on average, mostly too small, which passes our bar of 25%. LAK's and HSE06's were 12% off. In amorphous InGaZnO₄, ZnGa₂O₄ and ZnAl₂O₄, seven separations of O 1s from a metal's line, less the same in that metal's own oxide, were 92% (0.23 eV) off in r²SCAN, which misses that bar, though the sources themselves scatter by 0.1 to 0.3 eV. The shifts of metal–metal bonds in GaSe and InSe had the right sign and were 33% too small, but are too few for a test. No shift at a vacancy or a hydride was checked.", "series": "XPS shifts: added H atoms in amorphous In–Ga oxide (In:Ga = 1:2)", "cell": {"name": "cell 8, site 95", "atoms_with_no_defect": "In24 Ga48 O108", "side_Å": 13.18, "film's_density_g/cm³": 5.82}, "charge": "+1", "hydrogen_is": "a hydroxyl", "atoms_within_4_Å_of_the_defect_or_described_below,_by_their_numbers_in_this_cell,_xyz_in_Å": "H 180: 0.00 0.00 0.00; O 95: 0.49 -0.31 -0.78; O 126: -0.80 -0.73 1.95; O 145: -1.85 1.38 0.86; Ga 41: 0.11 0.45 -2.44; O 104: 0.94 2.40 1.11; In 16: -2.46 -1.29 0.66; In 17: 2.29 -1.68 -0.44; Ga 37: 2.46 1.64 0.44; O 135: -0.07 2.43 -1.81; O 153: -2.97 -0.07 -0.94; O 82: -1.45 -2.75 -0.55; O 133: 3.08 -0.11 0.70; Ga 46: 0.48 -1.93 2.48; In 23: -0.85 3.07 0.18; O 103: 1.30 -2.74 1.01; Ga 28: -1.77 0.78 2.64; O 86: 2.67 1.81 -1.34; O 125: -0.06 -1.45 -3.23; Ga 62: -1.27 -2.60 -2.37; Ga 68: -3.45 1.60 -0.13; O 177: -1.41 1.01 -3.45; O 87: 2.76 -1.24 -2.43", "about_this_form": ["This form is a minimum in r²SCAN, but not in HSE06. Relaxing it in HSE06 in our DFT code led to another structure, with a move of 0.9 Å. All values here, HSE06's included, are at r²SCAN's structure."], "atoms": [{"line": "O 1s of atom 95", "is": "a hydroxyl's O", "neighbours_(and_how_many_O_each_metal_has)": "Ga at 1.86 Å (5 O), In at 2.28 Å (5 O); H at 0.973 Å", "from_the_defect_Å": 0.97, "in_the_perfect_film": "Ga at 1.82 Å (5 O), In at 2.10 Å (5 O), In at 2.21 Å (5 O)", "moved_from_there_Å": 0.1, "initial-state_shift_in_r²SCAN_eV": 0.8, "of_which_the_change_from_the_perfect_film_eV": 0.82, "shift_with_the_hole_eV": {"r²SCAN": 1.41, "LAK": 1.56, "HSE06": 1.41}}, {"line": "In 3d of atom 16", "is": "the most changed metal within 4 Å", "neighbours": "O at 2.07, 2.12, 2.14, 2.19 and 2.26 Å; nearest metal Ga at 2.95 Å", "from_the_defect_Å": 2.86, "in_the_perfect_film": "O at 2.07, 2.08, 2.10, 2.14 and 2.21 Å; nearest metal Ga at 2.97 Å", "moved_from_there_Å": 1.3, "initial-state_shift_in_r²SCAN_eV": 0.2, "of_which_the_change_from_the_perfect_film_eV": 0.38, "shift_with_the_hole_eV": {"r²SCAN": 0.16, "LAK": 0.17, "HSE06": 0.17}}], "other_atoms_within_4_Å": {"columns": "the atom (and its neighbours), its distance from the defect in Å, its initial-state shift in r²SCAN, and the change in that from the perfect film, in eV", "rows": ["O 126 (InGa2) 2.23 -0.09 0.07", "O 145 (InGa2, was In2Ga2) 2.47 -0.89 -0.33", "Ga 41 (5 O) 2.48 0.47 0.16", "O 104 (InGa2) 2.81 -0.10 0.02", "In 17 (5 O) 2.87 -0.08 0.08", "Ga 37 (4 O) 2.99 -0.16 -0.02", "O 135 (InGa3) 3.03 0.10 0.10", "O 153 (InGa2) 3.11 -0.09 0.13", "O 82 (InGa2) 3.16 0.33 0.01", "O 133 (InGa2) 3.16 0.23 0.04", "Ga 46 (4 O) 3.18 -0.45 0.01", "In 23 (6 O) 3.19 -0.51 -0.02", "O 103 (In2Ga) 3.20 -0.09 -0.04", "Ga 28 (5 O) 3.27 -0.10 0.35", "O 86 (InGa2) 3.50 -0.41 -0.02", "O 125 (InGa3) 3.54 0.79 0.08", "Ga 62 (4 O) 3.74 0.39 0.04", "Ga 68 (5 O) 3.80 -0.38 -0.07", "O 177 (InGa2) 3.86 0.60 0.03", "O 87 (In2Ga) 3.88 -0.08 0.04"]}, "initial-state_shifts_in_r²SCAN_of_the_cell's_107_O_other_than_a_hydroxyl's": {"mean_change_from_the_perfect_film_of_the_12_within_4_Å_eV": 0.01, "greatest_eV": {"here": 1.07, "at_the_same_sites_in_the_perfect_film": 0.97}, "number_over_+0.8_eV": {"here": 2, "at_the_same_sites_in_the_perfect_film": 3}}, "rough_addition_to_the_shifts_beside_the_defect_if_it_were_alone,_with_no_background_or_free_carriers,_as_a_point_charge_in_the_film's_calculated_static_permittivity_eV": 0.2, "mean_seconds_for_one_hole_on_16_vCPUs,_with_the_last_two_starting_from_r²SCAN's_orbitals": {"the start in PBEsol": 350, "r²SCAN": 481, "LAK": 632, "HSE06": 2262}, "run_times": ["r²SCAN ground state, with core levels and field gradients, in VASP, 2 runs (180 to 181 atoms): 536 to 852 s each on 16 vCPUs (AMD EPYC).", "single points with a core hole in r²SCAN, then LAK, then HSE06, in VASP, 2 runs (181 atoms): 3,656 to 3,795 s each on 16 vCPUs (Intel Xeon).", "LAK ground state, with core levels and field gradients, in VASP (181 atoms): 1,029 s on 16 vCPUs (AMD EPYC).", "HSE06 ground state, with core levels and field gradients, in VASP (181 atoms): 3,600 s on 16 vCPUs (AMD EPYC)."]}